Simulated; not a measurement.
{"formula": "C5H11MnNO6", "space_group": "Cc", "property": "band gap", "method": {"name": "HSE06, without phonons or spin–orbit coupling", "program": "dft"}, "notes": ["Excitations within a partly filled d shell can absorb light far below this gap.", "Coordinates of k are in the reciprocal axes of the conventional cell.", "The remaining notes are on the crystal's structure and ground state.", "r²SCAN+U+rVV10 can choose the wrong magnetic order, or give one to a crystal that really has none."], "caution": "The crystal's structure or ground state is in some doubt; see the notes after the results.", "values": {"band_gap_eV": 4.96, "gap_type": "direct", "valence_top_at": "Γ", "conduction_bottom_at": "Γ", "least_direct_gap_eV": 4.96, "sizes_of_the_largest_moments_within_atomic_spheres_μB": {"Mn": 4.28}}, "structure": {"cell": {"a": 14.338, "b": 8.312, "c": 8.729, "beta": 121.81}, "sites": [["N", "4a", 0.0028, 0.1977, 0.0046], ["H", "4a", 0.0105, 0.3927, 0.8585], ["H", "4a", 0.0525, 0.336, 0.5162], ["H", "4a", 0.0622, 0.2074, 0.8313], ["H", "4a", 0.1118, 0.1677, 0.2836], ["H", "4a", 0.1128, 0.3624, 0.1963], ["H", "4a", 0.1756, 0.1969, 0.1569], ["H", "4a", 0.269, 0.0425, 0.0268], ["H", "4a", 0.2955, 0.4369, 0.4444], ["H", "4a", 0.4169, 0.2626, 0.2247], ["H", "4a", 0.4407, 0.253, 0.5184], ["H", "4a", 0.4903, 0.4264, 0.4873], ["Mn", "4a", 0.3014, 0.2514, 0.7652], ["C", "4a", 0.0534, 0.2031, 0.5175], ["C", "4a", 0.1083, 0.2333, 0.1729], ["C", "4a", 0.2645, 0.4752, 0.0024], ["C", "4a", 0.3287, 0.0281, 0.5114], ["C", "4a", 0.4974, 0.2367, 0.3425], ["O", "4a", 0.1437, 0.1317, 0.6011], ["O", "4a", 0.2504, 0.3331, 0.9453], ["O", "4a", 0.2456, 0.4752, 0.6193], ["O", "4a", 0.3562, 0.1644, 0.5872], ["O", "4a", 0.3653, 0.0299, 0.921], ["O", "4a", 0.4619, 0.3683, 0.9331]], "relaxed_in": "r²SCAN+U+rVV10 (U = 1.7 eV on Mn)", "starting_structure": "a measured one from the Crystallography Open Database"}, "ground_state": {"method": "r²SCAN+U+rVV10", "program": "dft", "energy_above_hull_meV_per_atom": 120, "band_gap_eV": 3.71, "magnetic_order": "antiferromagnetic"}, "notes_on_the_results": {"notes": ["The valence bands are as high at the zone-boundary point k = (0, 0, 0.5), to within 0.01 eV.", "The remaining notes are on the crystal's structure and ground state.", "In rougher runs, whose k-points may differ, another magnetic order lies only 2.3 meV per Mn above the one that is given, and has a gap in r²SCAN+U+rVV10 that is about 0.4 eV narrower."], "on_the_method": {"known_error": "We have no test on such salts of divalent manganese, and in our tests on ten ionic halides without moments, to which it gave 4 to 6 eV, HSE06 was 1.1 to 2.6 eV narrower than the measured band gap."}}, "run_times": {"this_property": ["HSE06 single point with band energies (48 atoms, 16 k-points, bands at 4 k-points, spin-polarised): 77 s on 16 vCPUs (AMD EPYC)."]}}